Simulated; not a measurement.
{"material": "I4₁/amd Sn(110) on Fm-3m ScSb(100)", "family": "joints between two conductors", "design": {"substrate": "ScSb", "film": "Sn", "fit": 1}, "method": "One abrupt interface between two stoichiometric slabs in vacuum, at 0 K, with the film strained to the substrate. Indices are on the axes of each space group's standard setting. Each crystal was relaxed beforehand in r²SCAN+rVV10 in VASP. The learned potential PET-MAD ranked its faces and endings, and with D3 chose the arrangement, and but for magnetic metals and some other magnets set the film's thinning and inner displacements and each slab's far face, which DFT holds as they are. r²SCAN+rVV10 in our DFT code (PAW, 480 eV, dipole correction) relaxed up to 6 Å on each side of the interface, and the same atoms of each slab alone, for up to three pairs of endings. The values are those of the pair with the highest work of separation less the cost of its two cuts, which is the potential's less what the bare slabs gain in DFT.", "check_against_measurements": {"summary": "The works were compared with published values for 30 pairs. The 6 pairs of solid elements, whose values rest on estimated surface energies, were 0.27 J/m² off (root mean square), but the 24 of a metal on a carbide, nitride or boride, mostly measured as liquid drops and then raised by 28% (the median by which the solid metals' calculated surface energies exceed their liquids' measured surface tensions), were 1.3 J/m² too high on average, and their differences hardly beat predicting none (1.15 against 1.26 J/m²). The work functions of 41 faces, nearly all of elements, were 0.31 eV off, and 0.11 eV too low on average. Works between other compounds, and the distance, are unchecked. About a fifth of the library was added after this comparison: most of its magnets, ordered alloys and semimetals, every crystal of over 24 atoms, and those with Pr, Nd or a noble gas.", "properties": {"work of separation": {"bar": "missed, with an error in a change of 1.18 J/m², against a bar of 0.45 and 1.44 for predicting no change", "least_change_taken_as_resolved": "1.45 J/m²"}, "contact potential": {"bar": "missed, with an error in a change of 0.41 eV, against a bar of 0.30 and 0.82 for predicting no change", "least_change_taken_as_resolved": "0.45 eV"}}}, "warnings": ["Nothing tests how far the two crystals would react in time, or whether this interface could be grown. Other faces, endings or oxygen contents can give very different values."], "substrate": {"formula": "ScSb", "space_group": "Fm-3m", "lattice_lengths_A": [5.872, 5.872, 5.872], "face": "(100)", "cells_in_the_ending": 1, "outer_planes_before_relaxing": "ScSb, ScSb at 2.9 Å", "on_the_relaxed_bare_face": "each element's outermost atom lies at a depth of 0.0 Å for Sb and 0.3 Å for Sc", "bare_work_function_eV": 4.3}, "film": {"formula": "Sn", "space_group": "I4_1/amd", "lattice_lengths_A": [5.836, 5.836, 3.185], "face": "(110)", "cells_in_the_ending": 1, "outer_planes_before_relaxing": "Sn, Sn at 2.1 Å", "note": "The lattice lengths are the unstrained crystal's, and the bare levels the strained film's.", "bare_work_function_eV": 4.58}, "fit": "8 cells of Sn(110) on 6 of ScSb(100), with [1-10] along [011], in 103.4 Å² and 96 atoms; the film is strained by +0.6% and −2.2% in the plane and +0.7% along its normal", "values": {"work_of_separation_J_per_m2": 1.0, "shortest_distance_across_A": 3.02, "contact_potential_eV": 0.28}, "standard_errors": {}, "definitions": {"work_of_separation_J_per_m2": "The energy to part the interface into two relaxed slabs, with the film still strained.", "shortest_distance_across_A": "The shortest distance between an atom of the substrate and one of the film.", "contact_potential_eV": "The film's work function less the substrate's, on the bare faces that join."}, "search": ["the learned potential PET-MAD, with D3's dispersion, relaxed 32 placings, and has a work of separation of 1.04 J/m² for this one", "ScSb ends, before relaxing and in one cell of its face, in ScSb, ScSb at 2.9 Å", "Sn ends, before relaxing and in one cell of its face, in Sn, Sn at 2.1 Å"], "other_endings": [], "bonding": "shortest distance across 3.02 Å (Sn–Sc, the film's atom first); contacts within 1.17 times their covalent radii and 0.7 Å of both atoms' shortest: Sn–Sc 9.7 per nm² at 3.02–3.57 Å, Sn–Sb 1.9 per nm² at 3.17–3.18 Å", "structure": {"cell_A": [[8.304, 0.0, 0.0], [0.0, 12.456, 0.0], [0.0, 0.0, 35.84]], "symbols": "Sc Sb Sc Sb Sc Sb Sc Sb Sc Sb Sc Sb Sc Sb Sc Sb Sc Sb Sc Sb Sc Sb Sc Sb Sc Sb Sc Sb Sc Sb Sc Sb Sc Sb Sc Sb Sc Sb Sc Sb Sc Sb Sc Sb Sc Sb Sc Sb Sn Sn Sn Sn Sn Sn Sn Sn Sn Sn Sn Sn Sn Sn Sn Sn Sn Sn Sn Sn Sn Sn Sn Sn Sn Sn Sn Sn Sn Sn Sn Sn Sn Sn Sn Sn Sn Sn Sn Sn Sn Sn Sn Sn Sn Sn Sn Sn", "substrate_atoms": 48, "positions_from_the_learned_potential_A": [[2.07, 2.08, 7.28], [8.3, 0.01, 6.98], [0.0, 0.0, 10.02], [2.08, 2.08, 10.11], [2.06, 2.08, 13.06], [0.01, 12.45, 12.95], [8.29, 0.02, 15.82], [2.09, 2.08, 16.11], [2.07, 6.24, 7.28], [8.3, 4.16, 6.98], [0.0, 4.15, 10.02], [2.08, 6.23, 10.11], [2.09, 6.23, 13.03], [0.0, 4.17, 12.95], [8.28, 4.11, 15.82], [2.02, 6.23, 16.04], [2.07, 10.39, 7.28], [8.3, 8.31, 6.98], [0.0, 8.31, 10.02], [2.08, 10.38, 10.11], [2.09, 10.38, 13.03], [8.3, 8.3, 12.92], [8.28, 8.31, 15.75], [2.04, 10.37, 16.03], [6.23, 2.08, 7.28], [4.15, 0.01, 6.98], [4.15, 0.0, 10.02], [6.23, 2.08, 10.11], [6.25, 2.08, 13.04], [4.15, 0.02, 12.94], [4.13, 12.41, 15.79], [6.16, 2.07, 16.04], [6.23, 6.24, 7.28], [4.15, 4.16, 6.98], [4.15, 4.15, 10.02], [6.23, 6.23, 10.11], [6.22, 6.22, 13.05], [4.15, 4.14, 12.94], [4.14, 4.21, 15.8], [6.23, 6.24, 16.08], [6.23, 10.39, 7.28], [4.15, 8.31, 6.98], [4.15, 8.31, 10.02], [6.23, 10.38, 10.11], [6.23, 10.39, 13.04], [4.16, 8.31, 12.94], [4.14, 8.29, 15.81], [6.22, 10.38, 16.07], [5.85, 5.41, 28.86], [7.92, 4.59, 26.87], [5.84, 3.84, 24.73], [7.99, 6.45, 22.68], [5.96, 5.31, 20.57], [8.17, 5.06, 18.67], [1.7, 6.97, 28.86], [3.76, 6.15, 26.87], [1.68, 5.4, 24.73], [3.84, 8.02, 22.65], [1.81, 6.84, 20.58], [3.97, 6.59, 18.47], [5.85, 8.53, 28.86], [7.92, 7.71, 26.87], [5.84, 6.95, 24.73], [7.98, 9.55, 22.66], [5.99, 8.42, 20.56], [8.19, 8.16, 18.71], [1.7, 10.08, 28.86], [3.76, 9.27, 26.87], [1.68, 8.51, 24.73], [3.83, 11.13, 22.67], [1.79, 9.97, 20.55], [3.98, 9.79, 18.51], [5.85, 11.64, 28.86], [7.92, 10.82, 26.87], [5.84, 10.07, 24.73], [7.99, 0.22, 22.66], [5.98, 11.51, 20.6], [8.12, 11.28, 18.58], [1.7, 0.74, 28.86], [3.76, 12.38, 26.87], [1.68, 11.63, 24.73], [3.84, 1.78, 22.68], [1.82, 0.64, 20.58], [4.03, 0.41, 18.73], [5.85, 2.3, 28.86], [7.92, 1.48, 26.87], [5.84, 0.73, 24.73], [7.99, 3.35, 22.67], [5.95, 2.17, 20.58], [8.12, 1.97, 18.46], [1.7, 3.86, 28.86], [3.76, 3.04, 26.87], [1.68, 2.28, 24.73], [3.84, 4.89, 22.67], [1.84, 3.73, 20.61], [4.0, 3.5, 18.68]], "relaxed_positions_A": [[2.07, 2.08, 7.28], [8.3, 0.01, 6.98], [0.0, 0.0, 10.02], [2.08, 2.08, 10.11], [2.05, 2.08, 13.03], [-0.01, 12.45, 12.95], [8.27, 0.01, 15.81], [2.07, 2.09, 16.05], [2.07, 6.24, 7.28], [8.3, 4.16, 6.98], [0.0, 4.15, 10.02], [2.08, 6.23, 10.11], [2.08, 6.23, 13.03], [-0.01, 4.17, 12.96], [8.25, 4.12, 15.82], [1.99, 6.22, 16.04], [2.07, 10.39, 7.28], [8.3, 8.31, 6.98], [0.0, 8.31, 10.02], [2.08, 10.38, 10.11], [2.07, 10.38, 13.02], [8.29, 8.3, 12.93], [8.26, 8.32, 15.77], [2.03, 10.37, 16.02], [6.23, 2.08, 7.28], [4.15, 0.01, 6.98], [4.15, 0.0, 10.02], [6.23, 2.08, 10.11], [6.24, 2.08, 13.03], [4.14, 0.01, 12.94], [4.1, 12.44, 15.78], [6.14, 2.06, 16.03], [6.23, 6.24, 7.28], [4.15, 4.16, 6.98], [4.15, 4.15, 10.02], [6.23, 6.23, 10.11], [6.2, 6.23, 13.03], [4.14, 4.14, 12.95], [4.12, 4.19, 15.8], [6.21, 6.24, 16.04], [6.23, 10.39, 7.28], [4.15, 8.31, 6.98], [4.15, 8.31, 10.02], [6.23, 10.38, 10.11], [6.22, 10.39, 13.03], [4.14, 8.32, 12.95], [4.11, 8.29, 15.81], [6.18, 10.38, 16.05], [5.97, 5.56, 28.98], [8.04, 4.74, 26.99], [5.96, 3.99, 24.85], [8.07, 6.38, 22.81], [5.98, 5.47, 20.64], [8.2, 5.0, 18.74], [1.82, 7.12, 28.98], [3.88, 6.3, 26.99], [1.8, 5.54, 24.85], [3.9, 7.95, 22.79], [1.88, 7.03, 20.67], [3.98, 6.55, 18.48], [5.97, 8.67, 28.98], [8.04, 7.86, 26.99], [5.96, 7.1, 24.85], [8.03, 9.48, 22.78], [6.0, 8.59, 20.66], [8.19, 8.09, 18.77], [1.82, 10.23, 28.98], [3.88, 9.41, 26.99], [1.8, 8.66, 24.85], [3.91, 11.05, 22.82], [1.83, 10.14, 20.64], [4.04, 9.72, 18.6], [5.97, 11.79, 28.98], [8.04, 10.97, 26.99], [5.96, 10.22, 24.85], [8.04, 0.16, 22.78], [6.02, 11.69, 20.69], [8.12, 11.21, 18.6], [1.82, 0.89, 28.98], [3.88, 12.53, 26.99], [1.8, 11.77, 24.85], [3.9, 1.7, 22.79], [1.84, 0.81, 20.64], [4.06, 0.32, 18.78], [5.97, 2.45, 28.98], [8.04, 1.63, 26.99], [5.96, 0.87, 24.85], [8.05, 3.27, 22.81], [6.01, 2.36, 20.65], [8.16, 1.92, 18.48], [1.82, 4.0, 28.98], [3.88, 3.19, 26.99], [1.8, 2.43, 24.85], [3.88, 4.82, 22.78], [1.85, 3.9, 20.69], [4.01, 3.44, 18.73]], "largest_force_eV_per_A": 0.032}, "run_times": ["structure search with the learned potential PET-MAD and D3 (96 atoms): 86 s on 16 vCPUs (AMD EPYC).", "r²SCAN+rVV10 relaxation of a slab in our DFT code, 3 runs (48 to 96 atoms): 54 to 147 s each on 16 vCPUs (AMD EPYC, Intel Xeon).", "r²SCAN+rVV10 single point of a slab in our DFT code, 3 runs (48 to 96 atoms): 21 to 145 s each on 16 vCPUs (AMD EPYC)."]}